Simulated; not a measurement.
{"formula": "KEuGeS4", "space_group": "P2_1", "property": "the band gap in LAK, TASK, mTASK or HLE17, semilocal stand-ins for a hybrid", "method": {"name": "a meta-GGA made for gaps, starting from the crystal as relaxed in r²SCAN+rVV10", "program": "VASP 6.6.1", "settings": {"functional": "LAK"}, "run_in": "LAK", "in_general": "Each meta-GGA is self-consistent on the ground state's structure and magnetic order, without spin–orbit coupling. Against measured gaps, our mean signed errors for s–p semiconductors and for insulators over 4.5 eV were: TASK +0.1 and −0.5 eV, mTASK +0.4 and +0.5, LAK −0.2 and −2.4, HLE17 −0.3 and −1.7, and r²SCAN −0.6 and −2.5. All were low for oxides with empty d shells, and TASK averaged −0.7 in oxides and fluorides. VASP gives the levels, and our own scripts find the band edges. Any check in GPAW calls Libxc through a wrapper of our own for LAK and HLE17, and makes some of its PAW files afresh.", "caveats": ["In an insulator, potentials of this kind put the f levels of Eu too near the Fermi level. So a real gap that involves them usually comes out too small, and is often missing where the shell holds electrons.", "The ground state's runs didn't search the filling of the open d or f shell, so a state of lower energy, perhaps with a gap, may have been missed."]}, "notes": ["In an insulator, potentials of this kind put the f levels of Eu too near the Fermi level. So a real gap that involves them usually comes out too small, and is often missing where the shell holds electrons."], "values": {"band_gap_in_LAK_in_eV": 0, "excess_of_the_least_direct_gap_over_the_band_gap_in_LAK_in_eV": null}, "structure": {"cell": {"a": 6.617, "b": 6.665, "c": 8.522, "beta": 107.71}, "sites": [["K", "2a", 0.2359, 0, 0.4363], ["Eu", "2a", 0.2657, 0.9743, 0.9426], ["Ge", "2a", 0.2807, 0.5188, 0.1831], ["S", "2a", 0.0742, 0.5726, 0.9283], ["S", "2a", 0.0844, 0.5243, 0.3478], ["S", "2a", 0.4739, 0.2568, 0.7704], ["S", "2a", 0.4786, 0.246, 0.212]], "relaxed_in": "r²SCAN+rVV10", "starting_structure": "a measured one from the Crystallography Open Database"}, "notes_on_the_results": {"notes": ["Band gap in LAK, by VASP, on the structure and in the magnetic order that r²SCAN+rVV10 gave: none, as the valence and conduction bands overlap, by at least 0.05 eV. It is a half-metal, with a gap of 3.41 eV in the minority spin. It keeps the ground state's symmetry and order of moments, so a gapped state with the orbitals or the charges ordered otherwise would be missed.", "Band gap in r²SCAN+rVV10 itself, by our DFT code in the ground state: none, as the valence and conduction bands overlap, by at least 0.07 eV.", "Moments within atomic spheres in LAK: Eu 6.37 μB (r²SCAN+rVV10 has 6.35)."]}, "run_times": {"this_calculation": ["VASP, LAK ground state and band-edge search, including its r²SCAN start (14 atoms, 72 k-points, spin-polarised): 62 min on 16 vCPUs (Intel Xeon)."]}}